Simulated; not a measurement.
{"formula": "IrZn3", "space_group": "I4/mmm", "property": "Bader charges", "method": {"name": "r²SCAN, with Bader's analysis of the density", "program": "our DFT code", "known_error": "In our tests on over 100 crystals, our DFT code's and VASP's mean charges of an element differed by 0.01 e in the median, and by about 0.3 e at most, in perchlorates, where our DFT code's match a calculation with all the electrons."}, "notes": ["Sites are numbered by element in the order of the structure's list, and are given only where an element's atoms differ by 0.05 e or more.", "A Bader charge is not an oxidation state: in a salt it's usually smaller, and in an alloy it also counts how the atoms share the space.", "Our own script averages the atoms' charges, and gives any maximum of the density on a bond between two like atoms of a non-metal or metalloid to those atoms.", "Electrons between the atoms, as in an electride, count as an atom's unless the density has a maximum there.", "The values leave out spin–orbit coupling."], "values": {"mean_charges_e": {"Ir": -1.06, "Zn": 0.35}, "charges_of_unlike_sites_e": {"Zn1": 0.42, "Zn2": 0.32}, "mean_basin_volumes_Å3": {"Ir": 19.9, "Zn": 11.5}}, "structure": {"cell": {"a": 3.675, "c": 8.043}, "sites": [["Ir", "2a", 0, 0, 0], ["Zn", "2b", 0, 0, 0.5], ["Zn", "4d", 0, 0.5, 0.25]], "relaxed_in": "r²SCAN", "starting_structure": "a calculated one from the Materials Project"}, "ground_state": {"method": "r²SCAN", "program": "our DFT code", "energy_above_hull_meV_per_atom": 13, "magnetic_order": "none"}, "run_times": {"this_property": ["Our DFT code, r²SCAN single point with Bader charges (4 atoms, 3,888 k-points): 17 s on 4 vCPUs (AMD EPYC)."]}}